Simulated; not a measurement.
{"formula": "TlAlW2O8", "space_group": "P-3m1", "property": "orbital make-up of the electronic states", "method": {"name": "r²SCAN, with Löwdin's projections of the states", "program": "our DFT code", "known_error": "In our tests on 61 crystals, our DFT code and VASP agreed within 0.05 eV on a centre and 1 point on a share nine times in ten, but another choice of orbitals often changes a share by 10 to 60% of itself, and typically moves a centre by 0.1 eV, or by 0.3 for an early metal's d and 0.7 for a metal's p."}, "notes": ["Our DFT code projects the states on free atoms' orbitals, made orthogonal by Löwdin's method, and our own script averages over energy, so counts and shares are approximate.", "A shell's centre is the mean energy of the middle 80% of its filled states, over all its element's atoms, and its marks are the means around their 10% and 90% points. Its count includes its share of the bonds, so a formally empty shell has one too.", "What a shell has below the lowest energy that is counted, as in the 2s bands of N, O and F, is left out, so its count can be short.", "Energies are from the valence-band top, and states are counted down to −12 eV, or −17 for Tl 6s. A shell may have gaps between its marks, so its centre is a mean and needn't be a level. Weight in a distant band can pull a mark far out, and the centre too.", "The shares of the highest filled and the lowest empty state are means over any states that are degenerate with them. Those within 0.3 eV can differ, since a flatter band nearby can outweigh that state.", "The rest of the states lies in shells that aren't named, such as most elements' outer s, or in no orbital, as between the atoms. Most metals' empty p shells aren't projected on, so their neighbours' counts and shares take in part of that weight.", "These states are calculated without spin–orbit coupling, which would split Tl 6p and W 5d.", "The remaining notes are on the crystal's structure and ground state.", "In a wide-gap oxide of Ti, V, Nb, Ta, Mo or W, the gap in r²SCAN is typically 0 to 15% below the measured edge of absorption, by our tests.", "With spin–orbit coupling a gap in r²SCAN is usually too narrow, so it needn't be nearer the real one than the gap without."], "structure": {"cell": {"a": 5.582, "c": 7.377}, "sites": [["Tl", "1a", 0, 0, 0], ["Al", "1b", 0, 0, 0.5], ["W", "2d", "1/3", "2/3", 0.2743], ["O", "2d", "1/3", "2/3", 0.0382], ["O", "6i", 0.1579, 0.8421, 0.35]], "relaxed_in": "r²SCAN", "starting_structure": "a calculated one from the Alexandria database"}, "values": {"filled_shells": {"Tl 6s": {"electrons_per_atom": 1.9, "centre_eV": -1.62, "lower_mark_eV": -4.3, "upper_mark_eV": -0.2}, "Tl 6p": {"electrons_per_atom": 0.4, "centre_eV": -2.42, "lower_mark_eV": -4.0, "upper_mark_eV": -0.8}, "Al 3p": {"electrons_per_atom": 0.6, "centre_eV": -4.54, "lower_mark_eV": -5.0, "upper_mark_eV": -2.3}, "W 5d": {"electrons_per_atom": 3.2, "centre_eV": -3.6, "lower_mark_eV": -5.0, "upper_mark_eV": -2.1}, "O 2p": {"electrons_per_atom": 4.8, "centre_eV": -2.1, "lower_mark_eV": -4.7, "upper_mark_eV": -0.3}}, "shares_within_0.3_eV_of_the_valence_band_top_percent": {"O 2p": 87, "Tl 6s": 10, "W 5d": 1, "the rest": 2}, "shares_within_0.3_eV_of_the_conduction_band_bottom_percent": {"W 5d": 58, "O 2p": 30, "Tl 6p": 6, "Al 3p": 1, "the rest": 5}, "shares_of_the_highest_filled_state_percent": {"O 2p": 99, "the rest": 1}, "shares_of_the_lowest_empty_state_percent": {"W 5d": 59, "O 2p": 29, "Tl 6p": 6, "the rest": 5}}, "ground_state": {"method": "r²SCAN", "program": "our DFT code", "energy_above_hull_meV_per_atom": 18, "magnetic_order": "none"}, "run_times": {"this_property": ["Our DFT code, r²SCAN single point with density of states (12 atoms, 100 k-points, 1,152-point k-mesh for the density of states): 12 s on 16 vCPUs (Intel Xeon)."]}}